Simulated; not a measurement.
{"formula": "Sr5Pb3", "space_group": "I4/mcm", "property": "plasma frequency and Fermi velocity", "method": {"name": "r²SCAN", "program": "The DFT code and BoltzTraP2 26.3.1", "known_error": "In our tests on 28 metals, its plasma frequencies missed the measured ones by 13% in the median and were mostly too high, most of all in the magnets Fe and FeSn, at 1.7 and 2.6 times the measured."}, "notes": ["BoltzTraP2 interpolated the bands from 625 irreducible k-points. The sums over the Fermi surface are at 300 K, without spin–orbit coupling. The plasma frequency is Drude's, unscreened. All electrons are taken to have one mean free path λ, which isn't calculated. Correlations that make electrons heavier are left out."], "caution": "Some of these results are doubtful; see the notes after them.", "values": {"plasma_frequency_eV": 0.63, "rms_fermi_velocity_1e5_m_per_s": 1.83, "resistivity_times_mean_free_path_1e-16_ohm_m2": 279, "lowest_plasma_frequency_eV": 0.6, "highest_plasma_frequency_eV": 0.69, "resistivity_times_mean_free_path_along_best_axis_1e-16_ohm_m2": 248, "resistivity_times_mean_free_path_along_worst_axis_1e-16_ohm_m2": 298}, "structure": {"cell": {"a": 8.699, "c": 16.547}, "sites": [["Sr", "4c", 0, 0, 0], ["Sr", "16l", 0.1764, 0.6764, 0.1404], ["Pb", "4a", 0, 0, 0.25], ["Pb", "8h", 0.3756, 0.8756, 0]], "relaxed_in": "r²SCAN", "starting_structure": "a calculated one from the Open Quantum Materials Database"}, "ground_state": {"method": "r²SCAN", "program": "dft", "energy_above_hull_meV_per_atom": 12, "magnetic_order": "none"}, "notes_on_the_results": {"notes": ["The plasma frequency is 0.60 eV in the ab plane and 0.69 along c, with a root mean square of 0.63. On their own k-mesh, these sums have 0.18 states per eV and atom at the Fermi level.", "The resistivity times λ is 298 × 10⁻¹⁶ Ω m² in the ab plane and 248 along c, with a harmonic mean of 279.", "In this method it has few carriers, whose number rests on a slight overlap of the bands, so these figures are only rough.", "The remaining notes are on the crystal's structure and ground state.", "Learned potentials relaxed some other structures of this formula and put them higher, and DFT didn't calculate them, so one may still be lower."]}, "run_times": {"this_property": ["r²SCAN single point with band energies, 9 runs (16 atoms, 75 k-points): from 18 s (bands at 20 k-points) to 68 s (bands at 625 k-points) on 16 vCPUs (AMD EPYC), summing to 6.0 min.", "BoltzTraP2, band interpolation and Boltzmann transport, 5 runs (16 atoms, 7 bands): from 3 s (46 irreducible k-points) to 8 s (625 irreducible k-points) on 4 vCPUs (AMD EPYC), summing to 23 s.", "Together these used 97 vCPU-minutes."]}}